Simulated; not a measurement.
{"formula": "CuOs2F12", "space_group": "P-1", "property": "electric field gradients and quadrupole couplings", "method": {"name": "r²SCAN+U+rVV10 (U = 3 eV on Cu)", "program": "dft", "known_error": "These runs use the DFT code's usual PAW data, as the ground state did."}, "notes": ["The gradients are for atoms at rest. Vzz is the tensor's principal value of largest size. A coupling is the size of eQVzz/h, for the isotope's tabulated quadrupole moment Q (Stone, IAEA, INDC(NDS)-0833, 2021). A site's number counts its element's sites in the structure's order.", "Spin–orbit coupling is left out, which can move the gradients at and beside Os. In our tests it moved some heavy elements' by next to nothing, and Bi's in Bi₂Se₃ by over half.", "We haven't compared a gradient at Os with measurement, so the known error doesn't cover it.", "The gradients are those of the magnetic state, whose order, uneven filling of the orbitals or slight distortion can give a site a gradient or an asymmetry that the structure's symmetry forbids. Where it makes a site's atoms differ, the largest is given. An NQR line leaves out the hyperfine field of that order, which would split it.", "The gradient at Os depends on how its open d shell is filled, which spin–orbit coupling, left out here, can change. In our tests on four salts of Fe with nearly degenerate d orbitals, the splittings were mostly 1.6 to 3 times too large.", "The remaining notes are on the crystal's structure and ground state.", "The magnetic orders were compared without spin–orbit coupling, which is strong on Os, and can change which is lowest.", "r²SCAN+U+rVV10 can choose the wrong magnetic order, or give one to a crystal that really has none."], "caution": "Some of these results are doubtful; see the notes after them.", "values": {"sites": {"Cu": {"Vzz_1e21_V_per_m2": 25.0, "asymmetry": 0.96, "isotope": "63Cu", "quadrupole_coupling_size_MHz": 133, "highest_NQR_line_MHz": 75.9}, "Os": {"Vzz_1e21_V_per_m2": -8.3, "asymmetry": 0.79, "Vzz_axis": "towards a neighbouring F", "isotope": "189Os", "quadrupole_coupling_size_MHz": 173, "highest_NQR_line_MHz": 94.9}, "F1": {"Vzz_1e21_V_per_m2": 14.3, "asymmetry": 0.04}, "F2": {"Vzz_1e21_V_per_m2": 14.2, "asymmetry": 0.35}, "F3": {"Vzz_1e21_V_per_m2": 15.6, "asymmetry": 0.04}, "F4": {"Vzz_1e21_V_per_m2": 14.7, "asymmetry": 0.37}, "F5": {"Vzz_1e21_V_per_m2": 15.2, "asymmetry": 0.05}, "F6": {"Vzz_1e21_V_per_m2": 14.3, "asymmetry": 0.17}}}, "structure": {"cell": {"a": 4.912, "b": 5.323, "c": 8.427, "alpha": 104.04, "beta": 88.9, "gamma": 117.25}, "sites": [["Cu", "1a", 0, 0, 0], ["Os", "2i", 0.2342, 0.4918, 0.741], ["F", "2i", 0.1885, 0.7393, 0.2852], ["F", "2i", 0.2002, 0.7432, 0.9435], ["F", "2i", 0.2123, 0.7367, 0.627], ["F", "2i", 0.2707, 0.251, 0.8752], ["F", "2i", 0.2854, 0.2556, 0.5572], ["F", "2i", 0.3282, 0.2696, 0.2124]], "relaxed_in": "r²SCAN+U+rVV10 (U = 3 eV on Cu)", "starting_structure": "a guess, made by putting other elements into another crystal's structure, and relaxing or resizing it with learned potentials"}, "ground_state": {"method": "r²SCAN+U+rVV10", "program": "dft", "energy_above_hull_meV_per_atom": 0, "magnetic_order": "antiferromagnetic"}, "notes_on_the_results": {"notes": ["By Löwdin's projections in the DFT code, Os's d orbitals hold 5.36 electrons, and dxy + dx²−y² − (dxz + dyz)/2 − dz² is −0.01, with z along the axis of Vzz. These counts move charge from anions to cations, so they compare only between sites with like neighbours, and to about 0.03 electron. A positive imbalance makes Vzz more positive, but uneven p orbitals, which aren't counted, often outweigh it.", "Where the asymmetry is near 1, Vzz's sign and axis say little.", "The remaining notes are on the crystal's structure and ground state.", "The electrons with a U may settle in several states, and this is the lowest that a search found in this cell.", "The crystal has moments on Os, which has no U, and in our tests on such compounds the gap in r²SCAN+U+rVV10 was typically a third of HSE06's."]}, "run_times": {"this_property": ["r²SCAN+U+rVV10 single point with electric field gradients (30 atoms, 112 k-points, spin-polarised): 80 s on 16 vCPUs (Intel Xeon).", "r²SCAN+U+rVV10 single point (30 atoms, 112 k-points, spin-polarised): 3.1 min on 16 vCPUs (Intel Xeon).", "Together these used 71 vCPU-minutes."]}}